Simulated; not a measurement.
{"material": "Ba(110) on TiN(001) (rock salt structure)", "family": "metal films on conducting carbides and nitrides", "design": {"metal": "Ba(110)", "substrate": "TiN(001)"}, "interface": "Ba(110) on TiN(001) (rock salt structure)", "metal_structure": "bcc", "model": "A clean film on a clean face, at 0 K. It is strained to a common cell with at least six of its atoms to a layer, and never to a smaller one or a multiple of that, even where the two lattices match, so it usually meets the face at many different sites. The work of adhesion is the work to part them, or twice the metal's surface energy if that is less. The contact angle follows from it by the Young–Dupré equation.", "method": "r²SCAN+rVV10 with PAW at 450 eV, in the DFT code. The learned potential PET-MAD searched for the face's reconstruction and the film's placing, and DFT relaxed the lowest that it found, with the ceramic's lower half held and the film's outer layers rigid. There is no dipole correction. Each material's crystal and surface energy, and an insulator's band edges, were calculated once beforehand, and aren't among this design's timed runs.", "check_against_measurements": {"summary": "The work of adhesion was compared with published wetting, mostly read at second hand (Samsonov 1980, Xiao 1996, Nicholas 1998, Frage 2002, and others). Nearly all is of liquid drops, whose works were divided by 0.78, the median ratio of the liquids' measured tensions to the calculated surface energies. Only six pairs on these crystals were scored, too few for a verdict. Changes between Ag, Cu, Co and Ni on TiN were 0.89 J/m² off, against 1.68 for predicting none. The one change of substrate was 2.7 J/m² off, against a single doubtful angle for Co on ZrN, so the least change is supported only for a change of metal. On TiN and TiC, Ag, Cu, Co and Sn came out 0.5 to 1.2 J/m² too high. Pairs that reacted in the laboratory or were disputed were left out, though some are allowed here, such as Co on TiC. The angle was not scored, and the height is unchecked. Those six are all on the rock salt structure. Two that were found later, Cu on Mo₂C and Ag on Ti₂SnC, were missed by 0.1 and 0.2 J/m². The second was calculated to wet fully, so its value is just twice silver's surface energy. The other structures are unchecked, as are films of Sb, Bi and compounds.", "properties": {"work of adhesion": {"bar": "missed, with an error in a change of 1.30 J/m² where at most 0.45 was allowed, on 4 independent changes where 8 were needed", "least_change_taken_as_resolved": "1.5 J/m²"}}}, "work_of_adhesion_J_per_m2": 0.8, "work_to_part_J_per_m2": 0.94, "work_to_part_before_sides_relax_J_per_m2": 1.03, "work_to_part_by_PET_MAD_J_per_m2": 0.57, "given_back_as_sides_relax_J_per_m2": {"film": 0.04, "ceramic": 0.05}, "contact_angle_degrees": 0, "metal_surface_energy_J_per_m2": 0.4, "ceramic_surface_energy_mean_of_both_faces_J_per_m2": 1.86, "first_layer_above_highest_ceramic_atom_angstrom": 2.74, "first_layer_to_nearest_ceramic_atom": {"Ba–Ti": {"least_angstrom": 3.19, "mean_angstrom": 3.29, "film_atoms": 6, "film_atoms_near_the_least": 6, "near_means_within_angstrom": 0.35}, "Ba–N": {"least_angstrom": 2.86, "mean_angstrom": 2.9, "film_atoms": 6, "film_atoms_near_the_least": 6, "near_means_within_angstrom": 0.35}}, "in_the_top_angstrom_of_a_cell_of_the_bare_face": "1 N and 1 Ti", "area_angstrom2": 107.1, "film_principal_strains": [0.0331, -0.026], "angle_as_laid_between_film_shortest_in_plane_bond_and_face_shortest_repeat_degrees": 0.0, "k_mesh": [3, 2, 1], "structure_relaxed_by_PET_MAD": {"cell_angstrom": [[8.963, 0.0, 0.0], [0.0, 11.951, 0.0], [0.0, 0.0, 31.03]], "elements": ["Ti", "Ti", "Ti", "Ti", "Ti", "Ti", "Ti", "Ti", "Ti", "Ti", "Ti", "Ti", "N", "N", "N", "N", "N", "N", "N", "N", "N", "N", "N", "N", "Ti", "Ti", "Ti", "Ti", "Ti", "Ti", "Ti", "Ti", "Ti", "Ti", "Ti", "Ti", "N", "N", "N", "N", "N", "N", "N", "N", "N", "N", "N", "N", "Ti", "Ti", "Ti", "Ti", "Ti", "Ti", "Ti", "Ti", "Ti", "Ti", "Ti", "Ti", "N", "N", "N", "N", "N", "N", "N", "N", "N", "N", "N", "N", "Ti", "Ti", "Ti", "Ti", "Ti", "Ti", "Ti", "Ti", "Ti", "Ti", "Ti", "Ti", "N", "N", "N", "N", "N", "N", "N", "N", "N", "N", "N", "N", "Ba", "Ba", "Ba", "Ba", "Ba", "Ba", "Ba", "Ba", "Ba", "Ba", "Ba", "Ba", "Ba", "Ba", "Ba", "Ba", "Ba", "Ba", "Ba", "Ba", "Ba", "Ba", "Ba", "Ba"], "positions_angstrom": [[1.494, 1.493, 5.66], [1.494, 4.481, 5.66], [1.494, 7.469, 5.66], [1.494, 10.456, 5.66], [4.481, 1.493, 5.66], [4.481, 4.481, 5.66], [4.481, 7.469, 5.66], [4.481, 10.456, 5.66], [7.469, 1.493, 5.66], [7.469, 4.481, 5.66], [7.469, 7.469, 5.66], [7.469, 10.456, 5.66], [8.963, 2.987, 5.5], [8.963, 5.975, 5.5], [8.963, 8.963, 5.5], [8.963, 11.95, 5.5], [2.987, 2.987, 5.5], [2.987, 5.975, 5.5], [2.987, 8.963, 5.5], [2.987, 11.95, 5.5], [5.975, 2.987, 5.5], [5.975, 5.975, 5.5], [5.975, 8.963, 5.5], [5.975, 11.95, 5.5], [0.0, 0.0, 7.657], [0.0, 2.988, 7.657], [0.0, 5.975, 7.657], [0.0, 8.963, 7.657], [2.988, 0.0, 7.657], [2.988, 2.988, 7.657], [2.988, 5.975, 7.657], [2.988, 8.963, 7.657], [5.975, 0.0, 7.657], [5.975, 2.988, 7.657], [5.975, 5.975, 7.657], [5.975, 8.963, 7.657], [1.494, 1.494, 7.657], [1.494, 4.481, 7.657], [1.494, 7.469, 7.657], [1.494, 10.457, 7.657], [4.481, 1.494, 7.657], [4.481, 4.481, 7.657], [4.481, 7.469, 7.657], [4.481, 10.457, 7.657], [7.469, 1.494, 7.657], [7.469, 4.481, 7.657], [7.469, 7.469, 7.657], [7.469, 10.457, 7.657], [1.49, 1.483, 9.769], [1.504, 4.476, 9.723], [1.49, 7.489, 9.746], [1.489, 10.463, 9.793], [4.477, 1.5, 9.774], [4.482, 4.484, 9.751], [4.484, 7.468, 9.773], [4.48, 10.46, 9.766], [7.471, 1.481, 9.749], [7.457, 4.492, 9.725], [7.47, 7.484, 9.77], [7.472, 10.456, 9.792], [-0.002, 2.988, 9.744], [0.004, 5.978, 9.744], [0.001, 8.968, 9.809], [0.0, -0.004, 9.809], [2.988, 2.986, 9.786], [2.987, 5.978, 9.766], [2.991, 8.965, 9.788], [2.989, 0.002, 9.807], [5.979, 2.987, 9.772], [5.977, 5.979, 9.785], [5.975, 8.962, 9.807], [5.974, 0.0, 9.788], [8.953, 11.958, 11.838], [8.948, 3.007, 11.691], [8.982, 5.959, 11.692], [8.969, 8.954, 11.837], [2.996, 11.977, 11.808], [2.966, 3.008, 11.772], [2.958, 5.958, 11.729], [2.996, 8.949, 11.77], [5.965, 11.964, 11.77], [6.006, 3.004, 11.739], [5.994, 5.956, 11.773], [5.965, 8.939, 11.807], [1.472, 1.524, 12.008], [1.478, 4.48, 11.948], [1.494, 7.447, 12.002], [1.516, 10.456, 12.025], [4.491, 1.524, 12.016], [4.48, 4.483, 12.02], [4.47, 7.442, 12.013], [4.483, 10.459, 11.997], [7.473, 1.521, 12.001], [7.488, 4.489, 11.956], [7.492, 7.443, 12.008], [7.446, 10.46, 12.023], [9.39, 2.228, 14.805], [13.729, 2.245, 14.855], [13.055, 6.7, 14.832], [11.053, 10.42, 14.898], [8.41, 6.704, 14.802], [15.778, 10.474, 14.892], [8.09, 0.479, 18.497], [12.55, 0.459, 18.5], [11.119, 4.478, 18.31], [9.66, 8.473, 18.491], [15.616, 4.48, 18.309], [14.17, 8.49, 18.489], [9.575, 2.5, 21.988], [14.057, 2.5, 21.988], [12.563, 6.484, 21.988], [11.069, 10.467, 21.988], [8.082, 6.484, 21.988], [15.551, 10.467, 21.988], [8.082, 0.509, 25.53], [12.563, 0.509, 25.53], [11.069, 4.492, 25.53], [9.575, 8.476, 25.53], [15.551, 4.492, 25.53], [14.057, 8.476, 25.53]]}, "structure_relaxed_by_DFT": {"cell_angstrom": [[8.963, 0.0, 0.0], [0.0, 11.951, 0.0], [0.0, 0.0, 31.03]], "elements": ["Ti", "Ti", "Ti", "Ti", "Ti", "Ti", "Ti", "Ti", "Ti", "Ti", "Ti", "Ti", "N", "N", "N", "N", "N", "N", "N", "N", "N", "N", "N", "N", "Ti", "Ti", "Ti", "Ti", "Ti", "Ti", "Ti", "Ti", "Ti", "Ti", "Ti", "Ti", "N", "N", "N", "N", "N", "N", "N", "N", "N", "N", "N", "N", "Ti", "Ti", "Ti", "Ti", "Ti", "Ti", "Ti", "Ti", "Ti", "Ti", "Ti", "Ti", "N", "N", "N", "N", "N", "N", "N", "N", "N", "N", "N", "N", "Ti", "Ti", "Ti", "Ti", "Ti", "Ti", "Ti", "Ti", "Ti", "Ti", "Ti", "Ti", "N", "N", "N", "N", "N", "N", "N", "N", "N", "N", "N", "N", "Ba", "Ba", "Ba", "Ba", "Ba", "Ba", "Ba", "Ba", "Ba", "Ba", "Ba", "Ba", "Ba", "Ba", "Ba", "Ba", "Ba", "Ba", "Ba", "Ba", "Ba", "Ba", "Ba", "Ba"], "positions_angstrom": [[1.494, 1.493, 5.66], [1.494, 4.481, 5.66], [1.494, 7.469, 5.66], [1.494, 10.456, 5.66], [4.481, 1.493, 5.66], [4.481, 4.481, 5.66], [4.481, 7.469, 5.66], [4.481, 10.456, 5.66], [7.469, 1.493, 5.66], [7.469, 4.481, 5.66], [7.469, 7.469, 5.66], [7.469, 10.456, 5.66], [8.963, 2.987, 5.5], [8.963, 5.975, 5.5], [8.963, 8.963, 5.5], [8.963, 11.95, 5.5], [2.987, 2.987, 5.5], [2.987, 5.975, 5.5], [2.987, 8.963, 5.5], [2.987, 11.95, 5.5], [5.975, 2.987, 5.5], [5.975, 5.975, 5.5], [5.975, 8.963, 5.5], [5.975, 11.95, 5.5], [0.0, 0.0, 7.657], [0.0, 2.988, 7.657], [0.0, 5.975, 7.657], [0.0, 8.963, 7.657], [2.988, 0.0, 7.657], [2.988, 2.988, 7.657], [2.988, 5.975, 7.657], [2.988, 8.963, 7.657], [5.975, 0.0, 7.657], [5.975, 2.988, 7.657], [5.975, 5.975, 7.657], [5.975, 8.963, 7.657], [1.494, 1.494, 7.657], [1.494, 4.481, 7.657], [1.494, 7.469, 7.657], [1.494, 10.457, 7.657], [4.481, 1.494, 7.657], [4.481, 4.481, 7.657], [4.481, 7.469, 7.657], [4.481, 10.457, 7.657], [7.469, 1.494, 7.657], [7.469, 4.481, 7.657], [7.469, 7.469, 7.657], [7.469, 10.457, 7.657], [1.495, 1.484, 9.785], [1.502, 4.464, 9.716], [1.488, 7.49, 9.734], [1.491, 10.467, 9.802], [4.473, 1.505, 9.772], [4.482, 4.48, 9.744], [4.489, 7.459, 9.766], [4.481, 10.458, 9.758], [7.473, 1.476, 9.735], [7.46, 4.499, 9.719], [7.467, 7.478, 9.784], [7.471, 10.446, 9.8], [-0.005, 2.985, 9.752], [0.004, 5.978, 9.752], [0.0, 8.967, 9.822], [-0.002, -0.005, 9.822], [2.988, 2.987, 9.794], [2.983, 5.974, 9.759], [2.99, 8.966, 9.797], [2.992, 0.004, 9.819], [5.98, 2.989, 9.764], [5.974, 5.976, 9.793], [5.971, 8.959, 9.817], [5.972, -0.002, 9.798], [8.951, 11.959, 11.84], [8.934, 3.01, 11.708], [8.993, 5.956, 11.708], [8.97, 8.951, 11.842], [3.009, 11.99, 11.832], [2.976, 3.013, 11.794], [2.951, 5.946, 11.716], [2.998, 8.945, 11.782], [5.966, 11.97, 11.782], [6.012, 3.019, 11.726], [5.979, 5.951, 11.792], [5.951, 8.922, 11.826], [1.469, 1.522, 11.975], [1.478, 4.473, 11.898], [1.498, 7.445, 11.948], [1.514, 10.453, 11.991], [4.502, 1.527, 11.957], [4.478, 4.482, 11.978], [4.457, 7.436, 11.951], [4.482, 10.456, 11.968], [7.466, 1.52, 11.95], [7.485, 4.494, 11.904], [7.49, 7.441, 11.974], [7.446, 10.459, 11.99], [9.791, 2.306, 14.711], [13.968, 2.345, 14.715], [12.858, 6.573, 14.7], [11.066, 10.373, 14.792], [8.052, 6.59, 14.707], [15.748, 10.505, 14.787], [8.149, 0.515, 18.399], [12.582, 0.496, 18.4], [11.128, 4.497, 18.32], [9.6, 8.456, 18.394], [15.586, 4.475, 18.328], [14.132, 8.471, 18.396], [9.6, 2.501, 21.945], [14.082, 2.501, 21.945], [12.588, 6.484, 21.945], [11.094, 10.468, 21.945], [8.107, 6.484, 21.945], [15.576, 10.468, 21.945], [8.107, 0.509, 25.487], [12.588, 0.509, 25.487], [11.094, 4.493, 25.487], [9.6, 8.476, 25.487], [15.576, 4.493, 25.487], [14.082, 8.476, 25.487]]}, "work_of_adhesion_is_capped": "The calculated work to part is larger than the metal's own work of cohesion, so the work of adhesion is the latter. The work to part is the interface's, and a margin of under about 0.1 J/m² doesn't settle which would break first.", "run_times": ["search of a film's placings with PET-MAD (120 atoms): 136 s on 16 vCPUs (AMD EPYC).", "r²SCAN+rVV10 relaxation of a slab, 5 runs (24 to 120 atoms): 64 to 999 s each on 16 vCPUs (Intel Xeon)."]}